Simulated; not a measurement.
{"formula": "NaTlCuCl6", "space_group": "C2", "property": "electric field gradients and quadrupole couplings", "method": {"name": "r²SCAN+U+rVV10 (U = 3 eV on Cu)", "program": "dft", "known_error": "In our tests on 74 crystals, none a known magnet or with a U, 83 quadrupole couplings lay typically 10% from the measured ones, but small ones can be far off, and in four salts with nearly degenerate d orbitals Fe's Mössbauer splittings were mostly 1.6 to 3 times too large."}, "notes": ["The gradients are for atoms at rest. Vzz is the tensor's principal value of largest size. A coupling is the size of eQVzz/h, for the isotope's tabulated quadrupole moment Q (Stone, IAEA, INDC(NDS)-0833, 2021). A site's number counts its element's sites in the structure's order.", "Spin–orbit coupling is left out, which can move the gradients at and beside Tl. In our tests it moved some heavy elements' by next to nothing, and Bi's in Bi₂Se₃ by over half.", "We haven't compared a gradient at Tl with measurement, so the known error doesn't cover it.", "The gradients are those of the magnetic state, whose order, uneven filling of the orbitals or slight distortion can give a site a gradient or an asymmetry that the structure's symmetry forbids. Where it makes a site's atoms differ, the largest is given. An NQR line leaves out the hyperfine field of that order, which would split it.", "The remaining notes are on the crystal's structure and ground state.", "In our tests on five chlorides and bromides, the gap in r²SCAN with a U was up to 1.5 eV too narrow.", "r²SCAN+U+rVV10 can choose the wrong magnetic order, or give one to a crystal that really has none.", "Where Cu is beyond divalent, the gap and the moments can be false: r²SCAN with a U gave both to LaCuO₃, whose films are paramagnetic metals (Wang et al., arXiv:2504.07369, 2025).", "With a U, an order of the d orbitals can distort a crystal far more than it really does."], "caution": "The crystal's structure or ground state is in some doubt; see the notes after the results.", "structure": {"cell": {"a": 6.716, "b": 10.689, "c": 6.081, "beta": 93.78}, "sites": [["Na", "2a", 0, 0, 0], ["Tl", "2b", 0, 0.6706, 0.5], ["Cu", "2b", 0, 0.3245, 0.5], ["Cl", "4c", 0.1363, 0.4793, 0.7334], ["Cl", "4c", 0.1641, 0.1742, 0.7172], ["Cl", "4c", 0.1833, 0.8196, 0.759]], "relaxed_in": "r²SCAN+U+rVV10 (U = 3 eV on Cu)", "starting_structure": "a calculated one from the Alexandria database"}, "values": {"sites": {"Na": {"Vzz_1e21_V_per_m2": 0.32, "asymmetry": 0.67, "isotope": "23Na", "quadrupole_coupling_size_MHz": 0.803, "highest_NQR_line_MHz": 0.43}, "Tl": {"Vzz_1e21_V_per_m2": 16.4, "asymmetry": 0.29}, "Cu": {"Vzz_1e21_V_per_m2": -17.8, "asymmetry": 0.01, "Vzz_axis": "at 88° to its shortest bond (to Cl)", "isotope": "63Cu", "quadrupole_coupling_size_MHz": 94.5, "highest_NQR_line_MHz": 47.2}, "Cl1": {"Vzz_1e21_V_per_m2": -13.2, "asymmetry": 0.45, "isotope": "35Cl", "quadrupole_coupling_size_MHz": 26.2, "highest_NQR_line_MHz": 13.5}, "Cl2": {"Vzz_1e21_V_per_m2": -14.3, "asymmetry": 0.4, "isotope": "35Cl", "quadrupole_coupling_size_MHz": 28.2, "highest_NQR_line_MHz": 14.5}, "Cl3": {"Vzz_1e21_V_per_m2": 16.3, "asymmetry": 0.4, "isotope": "35Cl", "quadrupole_coupling_size_MHz": 32.1, "highest_NQR_line_MHz": 16.5}}}, "ground_state": {"method": "r²SCAN+U+rVV10", "program": "dft", "energy_above_hull_meV_per_atom": 16, "magnetic_order": "antiferromagnetic"}, "notes_on_the_results": {"notes": ["By Löwdin's projections, Cu's d orbitals hold 9.39 electrons, and dxy + dx²−y² − (dxz + dyz)/2 − dz² is −0.57, with z along the axis of Vzz. These counts move charge from anions to cations, so they compare only between sites with like neighbours, and to about 0.03 electron. A positive imbalance makes Vzz more positive, but uneven p orbitals, which aren't counted, often outweigh it.", "The remaining notes are on the crystal's structure and ground state.", "The crystal's relaxation began in space group P312 with 9 atoms in the primitive cell, and didn't keep that symmetry.", "The electrons with a U may settle in several states, and this is the lowest that a search found in this cell."]}, "run_times": {"this_property": ["r²SCAN+U+rVV10 single point with electric field gradients (18 atoms, 90 k-points, spin-polarised): 43 s on 16 vCPUs (Intel Xeon).", "r²SCAN+U+rVV10 single point (18 atoms, 90 k-points, spin-polarised): 40 s on 16 vCPUs (Intel Xeon).", "Together these used 22 vCPU-minutes."]}}